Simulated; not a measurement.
{"material": "amorphous Al₅₈Hf₂₁Nb₂₁ oxide", "family": "amorphous high-κ oxides", "design": {"base": "Al", "second": "Nb", "second_percent": 21, "third": "Hf", "third_percent": 21, "fourth": null, "fourth_percent": 0, "nitrogen": 0}, "nominal_atomic_percent": {"Al": 20.6, "Hf": 7.46, "Nb": 7.46, "O": 64.48}, "method": "One cell of this glass, which learned potentials quenched from the melt and DFT then relaxed. One cell's values scatter about the glass's. Springs kept the hot anions from pairing. So fast a quench leaves more disorder than a real glass has, and the composition may really crystallise or unmix. VASP then calculated the cells in r²SCAN+rVV10 at one k-point, without spin. A cell counts as relaxed if no force is over 0.15 eV/Å. A learned potential proposes how the ions follow a strain or a field, and directions in which it slides are pinned. That can leave one cell's modulus a fifth too high. The moduli are Voigt's averages, an upper bound. Neighbours are counted within 1.32 times the cation's usual distance to its three nearest anions, and their means are over the cations. The mean bond length averages each kind of bond's median. The formation energy is from the elements' crystals and molecules, whose runs had their own cutoff and k-meshes, with no correction. The electrons' responses are plain r²SCAN's. The spectrum is of independent electrons on a finer mesh, with the empty bands raised by HSE06's shift. Tauc's line is fitted where α is 30,000 to 200,000 per cm, and no gap is given where it ends well below the cells' lowest transitions. The index is at 633 nm, from ε∞ in a finite field, with that spectrum's dispersion.", "check_against_measurements": {"summary": "Against measurements on dense films and bulk glasses of oxides and oxynitrides, this method's mean error, and its root-mean-square error in a change, were: density 1% low and 5% (45 cases); Young's modulus 18% low and 21% (29 cases); index 1% high and 3% (34 cases); dielectric constant κ 3% low and 37% (76 cases); Tauc gap 13% low and 23% (31 cases, and 1 with no value). Over amorphous materials of all sorts, they were 1% high and 2% for 50 bond lengths, and 1% high and 13% for 53 coordination numbers. No formation energy or thermal conductivity was compared.", "properties": {"density": {"bar": "met", "least_change_taken_as_resolved": "12%"}, "Young's modulus": {"bar": "missed, with an error in a change of 21% (23% among films), against a bar of 11% and 64% for predicting no change", "least_change_taken_as_resolved": "26%"}, "refractive index": {"bar": "missed, with an error in a change of 4.1% among films, against a bar of 3.5% and 19% for predicting no change", "least_change_taken_as_resolved": "7%"}, "dielectric constant κ": {"bar": "missed, with an error in a change of 37% (45% among films), against a bar of 15% and 90% for predicting no change", "least_change_taken_as_resolved": "57%"}, "Tauc gap": {"bar": "missed, with an error in a change of 23%, against a bar of 9% and 39% for predicting no change", "least_change_taken_as_resolved": "26%"}, "mean bond length": {"bar": "missed, with an error in a change of 2.7% among films, against a bar of 2% and 22% for predicting no change", "least_change_taken_as_resolved": "4%"}, "mean coordination number": {"bar": "missed, with an error in a change of 13% (15% among films), against a bar of 10% and 69% for predicting no change", "least_change_taken_as_resolved": "17%"}}}, "atoms_in_the_cell": {"Al": 21, "Hf": 8, "Nb": 7, "O": 65}, "density_g_per_cm3": 5.463, "youngs_modulus_gpa": 167.152, "mean_coordination": 5.528, "mean_bond_length_angstrom": 1.955, "formation_energy_ev_per_atom": -3.236, "static_dielectric_constant": 14.233, "refractive_index": 1.977, "tauc_gap_ev": 4.418, "bulk_modulus_gpa": 135.503, "shear_modulus_gpa": 64.567, "electronic_dielectric_constant": 3.786, "hse06_gap_between_levels_at_gamma_ev": 4.306, "failures": [], "structure_from_the_learned_potential": {"cubic_cell_side_angstrom": 10.416, "positions_angstrom": {"Al": [[1.936, 9.311, 8.702], [4.677, 9.121, 10.065], [9.673, 9.756, 7.705], [1.348, 7.435, 4.004], [8.38, 4.517, 7.586], [9.808, 0.028, 0.087], [3.674, 2.432, 2.093], [6.777, 0.25, 9.247], [0.377, 6.726, 8.038], [4.691, 10.402, 3.603], [5.93, 8.008, 4.614], [8.748, 6.18, 10.135], [3.265, 7.28, 1.317], [3.274, 6.785, 5.936], [1.966, 4.396, 7.546], [0.743, 5.997, 0.94], [5.713, 5.913, 1.023], [3.957, 5.387, 3.809], [8.59, 2.847, 9.704], [8.469, 4.517, 2.328], [5.536, 4.969, 6.756]], "Hf": [[6.959, 7.749, 7.432], [1.275, 3.674, 4.087], [9.28, 9.024, 4.935], [3.92, 2.523, 5.406], [1.995, 10.221, 5.272], [1.709, 10.081, 1.872], [4.81, 2.812, 9.075], [4.677, 10.31, 7.286]], "Nb": [[1.251, 2.925, 10.348], [3.836, 6.242, 9.084], [7.484, 2.13, 6.267], [8.685, 5.719, 5.001], [8.894, 1.282, 3.124], [6.611, 2.508, 1.554], [7.409, 8.93, 1.695]], "O": [[9.35, 5.789, 1.376], [0.891, 4.035, 8.869], [6.903, 2.052, 9.941], [4.094, 2.01, 7.275], [8.692, 10.382, 9.06], [2.466, 6.252, 0.002], [6.936, 7.155, 1.56], [5.978, 2.368, 5.286], [4.828, 7.309, 0.1], [3.296, 3.689, 3.315], [0.715, 9.3, 3.783], [8.394, 0.914, 5.061], [7.525, 0.808, 1.739], [8.374, 3.895, 5.801], [3.04, 9.9, 3.358], [2.567, 10.233, 7.306], [6.638, 0.849, 7.461], [7.135, 5.781, 6.698], [7.723, 7.154, 9.125], [4.287, 6.037, 2.167], [2.336, 8.172, 5.412], [8.472, 9.625, 3.265], [10.194, 0.489, 1.782], [4.775, 0.588, 9.306], [1.874, 3.69, 5.991], [8.629, 2.673, 7.879], [2.199, 1.729, 4.601], [1.224, 4.259, 1.32], [3.428, 8.381, 8.826], [0.094, 10.243, 6.181], [8.67, 3.064, 1.141], [7.635, 7.586, 4.953], [8.475, 8.879, 6.851], [0.481, 8.501, 8.068], [10.352, 2.266, 3.639], [2.055, 6.222, 7.442], [2.811, 2.416, 9.64], [1.583, 7.228, 2.16], [3.345, 9.057, 0.977], [4.512, 4.531, 5.395], [6.229, 9.708, 0.425], [4.675, 6.526, 7.258], [7.539, 5.422, 3.665], [5.92, 9.078, 8.569], [6.714, 4.485, 1.512], [8.953, 8.922, 0.722], [4.795, 2.873, 0.809], [7.651, 2.81, 3.238], [9.67, 5.755, 7.087], [9.967, 4.769, 3.799], [5.608, 8.812, 6.145], [3.596, 4.398, 8.22], [5.152, 5.073, 9.87], [6.18, 3.629, 7.682], [0.046, 6.516, 9.753], [2.218, 1.601, 1.612], [2.286, 5.857, 4.437], [4.246, 0.387, 5.295], [10.132, 7.174, 4.739], [8.398, 4.611, 9.375], [1.117, 9.932, 10.171], [4.619, 6.867, 4.642], [10.153, 1.822, 9.941], [5.844, 9.146, 3.282], [5.015, 1.541, 2.849]]}}, "structure_relaxed_by_dft": {"cubic_cell_side_angstrom": 10.385, "positions_angstrom": {"Al": [[1.925, 9.288, 8.668], [4.658, 9.113, 10.035], [9.631, 9.737, 7.685], [1.345, 7.424, 4.0], [8.343, 4.488, 7.568], [9.778, 0.012, 0.089], [3.661, 2.422, 2.081], [6.758, 0.251, 9.221], [0.372, 6.71, 8.01], [4.672, 10.371, 3.593], [5.91, 7.989, 4.59], [8.726, 6.161, 10.114], [3.261, 7.264, 1.317], [3.269, 6.762, 5.918], [1.957, 4.366, 7.535], [0.749, 5.982, 0.937], [5.708, 5.892, 1.011], [3.948, 5.373, 3.79], [8.576, 2.83, 9.681], [8.466, 4.49, 2.345], [5.525, 4.958, 6.736]], "Hf": [[6.918, 7.723, 7.42], [1.273, 3.667, 4.048], [9.245, 9.007, 4.928], [3.891, 2.534, 5.393], [1.979, 10.203, 5.267], [1.694, 10.036, 1.874], [4.807, 2.81, 9.046], [4.66, 10.291, 7.256]], "Nb": [[1.254, 2.901, 10.34], [3.822, 6.237, 9.056], [7.461, 2.125, 6.238], [8.649, 5.716, 4.986], [8.868, 1.272, 3.105], [6.583, 2.5, 1.55], [7.394, 8.901, 1.683]], "O": [[9.331, 5.77, 1.379], [0.89, 4.028, 8.872], [6.878, 2.058, 9.911], [4.085, 2.013, 7.262], [8.649, 10.346, 9.043], [2.457, 6.226, 0.011], [6.916, 7.124, 1.577], [5.947, 2.36, 5.265], [4.816, 7.289, 0.087], [3.311, 3.676, 3.31], [0.7, 9.278, 3.784], [8.365, 0.886, 5.036], [7.522, 0.797, 1.707], [8.353, 3.872, 5.787], [3.027, 9.86, 3.352], [2.549, 10.224, 7.29], [6.613, 0.852, 7.446], [7.117, 5.769, 6.66], [7.686, 7.119, 9.105], [4.278, 6.013, 2.152], [2.33, 8.152, 5.406], [8.442, 9.578, 3.247], [10.165, 0.472, 1.776], [4.75, 0.587, 9.289], [1.882, 3.685, 5.964], [8.61, 2.645, 7.856], [2.183, 1.728, 4.564], [1.233, 4.247, 1.35], [3.411, 8.353, 8.795], [0.083, 10.231, 6.175], [8.667, 3.043, 1.152], [7.612, 7.567, 4.925], [8.436, 8.851, 6.838], [0.473, 8.479, 8.033], [10.317, 2.257, 3.629], [2.054, 6.201, 7.429], [2.811, 2.41, 9.613], [1.579, 7.23, 2.156], [3.343, 9.036, 0.974], [4.493, 4.536, 5.386], [6.216, 9.68, 0.418], [4.679, 6.519, 7.236], [7.5, 5.393, 3.655], [5.89, 9.053, 8.543], [6.707, 4.463, 1.499], [8.939, 8.87, 0.71], [4.774, 2.879, 0.803], [7.616, 2.799, 3.238], [9.638, 5.733, 7.065], [9.919, 4.747, 3.771], [5.581, 8.797, 6.112], [3.596, 4.391, 8.193], [5.161, 5.062, 9.826], [6.196, 3.629, 7.65], [0.049, 6.506, 9.723], [2.203, 1.598, 1.609], [2.271, 5.84, 4.409], [4.222, 0.402, 5.276], [10.104, 7.148, 4.733], [8.386, 4.591, 9.357], [1.117, 9.894, 10.141], [4.602, 6.851, 4.617], [10.125, 1.8, 9.912], [5.824, 9.122, 3.259], [5.008, 1.524, 2.815]]}}, "run_times": ["melt and quench on the learned potential PET-MAD-S 1.6 (with VASP's single points, to correct its pressure), 6 runs (98 to 101 atoms): 7,113 to 9,075 s each on 4 vCPUs (AMD EPYC).", "r²SCAN+rVV10 relaxation in VASP, 6 runs (98 to 101 atoms): 276 to 491 s each on 16 vCPUs (AMD EPYC).", "r²SCAN response to a field in VASP, 4 runs (99 to 101 atoms): 749 to 2,334 s each on 16 vCPUs (AMD EPYC, Intel Xeon).", "r²SCAN+rVV10 force constants in VASP, 4 runs (99 to 101 atoms): 517 to 955 s each on 16 vCPUs (AMD EPYC).", "r²SCAN+rVV10 elastic constants in VASP, 6 runs (98 to 101 atoms): 700 to 1,748 s each on 16 vCPUs (AMD EPYC, Intel Xeon).", "HSE06 levels in VASP, 4 runs (99 to 101 atoms): 180 to 230 s each on 16 vCPUs (AMD EPYC).", "r²SCAN optical spectrum in VASP, 4 runs (99 to 101 atoms): 429 to 839 s each on 16 vCPUs (AMD EPYC, Intel Xeon)."]}